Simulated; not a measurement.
{"formula": "Ba3NiO4", "space_group": "R-3", "property": "phonon spectrum", "method": {"name": "harmonic phonons by finite displacements in r²SCAN+U", "program": "The DFT code for the forces and phonopy 4.13 for the interpolation, with our own scripts for the force constants and sums", "known_error": "In our tests of r²SCAN on magnetic insulators, mostly with a U, the highest optical frequency at Γ, without any longitudinal shift, was typically 1% from the measured one and at worst 35% (17 crystals), and the entropy, which lacks the spins' part, up to 22% too low (4)."}, "notes": ["The force constants are from frozen waves at 4 distinct wavevectors, on a superlattice that is at least 14 Å across.", "The LO–TO splitting is from Born charges and ε∞ found by perturbation theory with PBEsol+U, on the crystal as relaxed in PBEsol+U, with a U of 6.2 eV on Ni, so the longitudinal modes and the highest frequency are less sure than the rest.", "The optical frequencies at Γ are without the shift of the longitudinal modes.", "The sums over the modes are given whether or not the crystal survives to each temperature, and leave out anharmonicity, thermal expansion and the spins' part.", "An instability between the calculated wavevectors could be missed, as could a weak one to a uniform strain.", "The Debye temperature is that of a Debye spectrum with the same mean frequency, and can lie far from the usual one, which rests on the sound waves.", "The dispersion's lines are in the reciprocal axes of the conventional cell, and run from Γ up to the wave that doubles the primitive cell. A point with * is interpolated, which is least sure for the lowest branches, and can make a real mode imaginary. At ζ = 0 the longitudinal modes have their shift for that direction.", "Wavevectors q are in the reciprocal axes of the conventional cell.", "The remaining notes are on the crystal's structure and ground state.", "In our tests on oxides of divalent Mn or Ni, the gap in r²SCAN with a U was mostly too narrow, by up to 1.8 eV.", "r²SCAN+U can choose the wrong magnetic order, or give one to a crystal that really has none."], "structure": {"cell": {"a": 7.86, "c": 16.626}, "sites": [["Ba", "18f", 0.0028, 0.4162, 0.2515], ["Ni", "6c", 0, 0, 0.2416], ["O", "3a", 0, 0, 0], ["O", "3b", 0, 0, 0.5], ["O", "18f", 0.0011, 0.7665, 0.2512]], "relaxed_in": "r²SCAN+U (U = 2.4 eV on Ni)", "starting_structure": "a calculated one from the Materials Project"}, "values": {"has_imaginary_modes": false, "highest_frequency_cm-1": 605, "optical_frequencies_at_gamma_cm-1": [61, 61, 69, 69, 72, 72, 86, 88, 96, 101, 105, 105, 114, 121, 124, 124, 138, 138, 157, 162, 162, 163, 168, 168, 182, 208, 208, 216, 217, 217, 222, 222, 236, 255, 262, 277, 277, 356, 356, 547, 547, 557, 557, 568, 581], "highest_longitudinal_frequency_at_gamma_cm-1": 605, "frequencies_at_zone_boundary_cm-1": {"q = (1/2, 0, 1/2)": [49, 50, 56, 56, 69, 70, 79, 80, 83, 86, 98, 101, 106, 106, 109, 112, 121, 123, 136, 141, 145, 150, 155, 155, 161, 164, 187, 191, 197, 198, 202, 210, 234, 235, 240, 242, 283, 288, 300, 302, 350, 351, 547, 549, 566, 570, 588, 594], "q = (0, 0, 3/2)": [54, 54, 55, 55, 83, 83, 85, 85, 89, 90, 100, 105, 107, 107, 108, 108, 126, 126, 135, 135, 154, 154, 156, 156, 169, 169, 173, 173, 197, 198, 213, 213, 222, 222, 227, 235, 312, 312, 312, 312, 323, 335, 553, 553, 554, 554, 572, 579], "q = (0, 1/2, 1)": [56, 59, 62, 64, 74, 78, 80, 85, 86, 91, 91, 95, 106, 114, 114, 116, 123, 128, 136, 138, 145, 147, 149, 158, 161, 168, 176, 180, 195, 201, 202, 205, 225, 233, 237, 251, 257, 267, 313, 336, 338, 356, 549, 551, 557, 571, 585, 586]}, "dispersion_cm-1": {"(ζ, 0, 0)": {"ζ = 0": [0, 0, 0, 61, 61, 69, 70, 72, 72, 86, 88, 96, 101, 105, 105, 114, 121, 124, 125, 138, 152, 157, 162, 162, 163, 168, 178, 182, 208, 216, 217, 217, 218, 222, 236, 255, 262, 277, 277, 324, 356, 372, 547, 547, 557, 568, 581, 605], "ζ = 3/4*": [43, 52, 65, 67, 68, 73, 78, 81, 87, 93, 95, 100, 105, 107, 109, 117, 122, 125, 136, 140, 146, 146, 154, 156, 161, 164, 184, 188, 199, 202, 205, 215, 220, 227, 234, 240, 275, 294, 307, 309, 350, 352, 548, 552, 561, 564, 576, 585], "ζ = 3/2": [56, 59, 62, 64, 74, 78, 80, 85, 86, 91, 91, 95, 106, 114, 114, 116, 123, 128, 136, 138, 145, 147, 149, 158, 161, 168, 176, 180, 195, 201, 202, 205, 225, 233, 237, 251, 257, 267, 313, 336, 338, 356, 549, 551, 557, 571, 585, 586]}, "(ζ, ζ, 0)": {"ζ = 0": [0, 0, 0, 61, 61, 69, 70, 72, 72, 86, 88, 96, 101, 105, 105, 114, 121, 124, 125, 138, 152, 157, 162, 162, 163, 168, 178, 182, 208, 216, 217, 217, 218, 222, 236, 255, 262, 277, 277, 324, 356, 372, 547, 547, 557, 568, 581, 605], "ζ = 1/3*": [51, 59, 62, 64, 70, 73, 77, 80, 83, 87, 92, 98, 110, 113, 114, 117, 118, 133, 136, 139, 147, 149, 151, 155, 160, 172, 177, 184, 190, 193, 199, 208, 235, 240, 248, 252, 253, 267, 322, 323, 337, 350, 548, 552, 566, 569, 584, 593], "ζ = 1/2": [56, 59, 62, 64, 74, 78, 80, 85, 86, 91, 91, 95, 106, 114, 114, 116, 123, 128, 136, 138, 145, 147, 149, 158, 161, 168, 176, 180, 195, 201, 202, 205, 225, 233, 237, 251, 257, 267, 313, 336, 338, 356, 549, 551, 557, 571, 585, 586]}, "(0, 0, ζ)": {"ζ = 0": [0, 0, 0, 61, 61, 69, 69, 72, 72, 88, 96, 97, 105, 105, 112, 118, 121, 124, 124, 138, 138, 162, 162, 163, 168, 168, 175, 208, 208, 215, 216, 217, 217, 222, 222, 255, 262, 277, 277, 356, 356, 358, 547, 547, 557, 557, 568, 582], "ζ = 3/4*": [31, 31, 60, 66, 66, 67, 67, 85, 85, 85, 98, 101, 101, 112, 114, 120, 120, 121, 124, 139, 139, 156, 159, 159, 162, 162, 180, 199, 199, 215, 215, 215, 222, 224, 224, 239, 283, 283, 289, 346, 346, 353, 549, 549, 557, 557, 570, 581], "ζ = 3/2": [54, 54, 55, 55, 83, 83, 85, 85, 89, 90, 100, 105, 107, 107, 108, 108, 126, 126, 135, 135, 154, 154, 156, 156, 169, 169, 173, 173, 197, 198, 213, 213, 222, 222, 227, 235, 312, 312, 312, 312, 323, 335, 553, 553, 554, 554, 572, 579]}}, "density_of_states": {"bin_width_cm-1": 40, "percent_of_modes": [1, 15, 18, 17, 11, 10, 6, 4, 5, 0, 0, 0, 0, 5, 7, 0]}, "mean_frequency_cm-1": 212, "mean_frequency_by_element_cm-1": {"Ba": 99, "Ni": 207, "O": 298}, "debye_temperature_of_the_mean_frequency_K": 407, "widest_gap_cm-1": 174, "branch_groups": [{"branches": 42, "range_cm-1": [0, 372], "kinetic_energy_percent": {"O": 45, "Ba": 43, "Ni": 12}}, {"branches": 6, "range_cm-1": [546, 605], "kinetic_energy_percent": {"O": 85, "Ni": 15}}], "zero_point_energy_meV_per_atom": 39.4, "vibrational_free_energy_meV_per_atom": {"50 K": 39, "100 K": 35, "200 K": 17, "298 K": -12, "600 K": -139, "1000 K": -367}, "vibrational_entropy_J_per_K_mol_atoms": {"50 K": 3.8, "100 K": 11.2, "200 K": 23.3, "298 K": 31.8, "600 K": 48.1, "1000 K": 60.6}, "isochoric_heat_capacity_J_per_K_mol_atoms": {"50 K": 7.2, "100 K": 14.3, "200 K": 20.1, "298 K": 22.3, "600 K": 24.2, "1000 K": 24.7}, "isochoric_specific_heat_at_298_K_J_per_g_K": 0.333, "mean_on_site_force_constant_N_per_m": {"Ba": 93, "Ni": 231, "O": 106}, "rms_displacement_along_one_axis_at_298_K_Å": {"Ba": 0.095, "Ni": 0.092, "O": 0.112}, "rms_displacement_along_one_axis_at_0_K_Å": {"Ba": 0.038, "Ni": 0.045, "O": 0.068}, "rms_displacement_by_axis_at_298_K_Å": {"Ba": {"c": 0.097, "perpendicular to c": 0.093}, "Ni": {"c": 0.101, "perpendicular to c": 0.087}, "O": {"c": 0.129, "perpendicular to c": 0.102}}}, "ground_state": {"method": "r²SCAN+U", "program": "dft", "energy_above_hull_meV_per_atom": 30, "magnetic_order": "antiferromagnetic"}, "notes_on_the_results": {"notes": ["The zone's boundary is listed only where a wave doubles the cell. The softest mode there has 89% of its kinetic energy on Ba. Ba moves furthest.", "The forces are those of its calculated antiferromagnetic order at 0 K.", "The remaining notes are on the crystal's structure and ground state.", "The crystal's relaxation began in space group R-3c with 16 atoms in the primitive cell, and didn't keep that symmetry."]}, "run_times": {"this_property": ["r²SCAN+U single point, 78 runs (spin-polarised): from 24 s (16 atoms, 96 k-points) to 2.4 min (32 atoms, 48 k-points) on 16 vCPUs (AMD EPYC), summing to 1.9 h.", "PBEsol+U single point (32 atoms, 25 k-points, spin-polarised): 27 s on 4 vCPUs (AMD EPYC).", "PBEsol+U single point, 2 runs (spin-polarised): 18 s (16 atoms, 162 k-points) and 36 s (32 atoms, 81 k-points) on 16 vCPUs (AMD EPYC).", "PBEsol+U relaxation (32 atoms, 25 k-points, spin-polarised, 6 steps): 24 s on 16 vCPUs (AMD EPYC).", "PBEsol+U single point with band energies, 3 runs (16 atoms, 162 k-points, spin-polarised): from 20 s (bands at 15 k-points) to 31 s (bands at 47 k-points) on 16 vCPUs (AMD EPYC), summing to 77 s.", "PBEsol+U DFPT permittivity and Born charges with their ground state (16 atoms, 4×4×4 k-mesh, 4×4×4 k-mesh for the field's response in a reduced basis, spin-polarised): 3.1 min on 16 vCPUs (AMD EPYC).", "phonopy, phonon spectrum and thermal properties from given force constants (16 atoms): 8 s on 4 vCPUs (Intel Xeon).", "phonopy, phonon density of states from given force constants (16 atoms): 3 s on 4 vCPUs (AMD EPYC).", "phonopy, phonon dispersion from given force constants (16 atoms): 2 s on 4 vCPUs (AMD EPYC).", "Together these used 32 vCPU-hours."]}}